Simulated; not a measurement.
{"formula": "BaCuScTe2Se", "space_group": "Cmcm", "property": "point defect", "of": {"defect": "Se vacancy"}, "method": {"name": "DD-RSH-CAM supercell at one k-point, with the atoms held where r²SCAN+rVV10 left them after a search in PBEsol, and corrected for its size", "program": "VASP 6.6.1, with our DFT code for the band gap and the permittivities, our DFT code for the step to the valence-band top, and pydefect 0.10.1 for the correction", "known_error": "Seven anion vacancies' levels were 0.2 eV from measured ones on average. Any check of this hybrid's levels against measurement, here or in the notes, used r²SCAN's step from the supercell's highest filled level to the valence-band top. None was repeated with the hybrid's own step, which is used here. That step is calculated in our DFT code, and is taken to be the same in VASP."}, "notes": ["Charges from +2 to 0 were calculated, in a supercell of 48 atoms whose images lie 9.6 Å apart. There, at one mean-value k-point, away from Γ, VASP relaxed six defect structures with PBEsol, and then, with r²SCAN+rVV10, the best at each charge that the defect held. A relaxation stops, often at its first step in the second functional, once it is predicted to gain under 4 meV more in the first or 8 meV in the second, and that gain is counted. One that runs out of steps may have up to 50 meV left. The size correction (after Kumagai and Oba) uses a static permittivity of 15 to 25 by axis.", "Only the nearest neighbours are listed, so longer bonds may be left out.", "The remaining notes are on the crystal's structure and ground state.", "r²SCAN+rVV10 puts Cu's and Ag's filled d levels too high, so such a compound's gap is typically 0.6 to 1.1 eV too narrow, and can close.", "With spin–orbit coupling a gap in r²SCAN+rVV10 is usually too narrow, so it needn't be nearer the real one than the gap without."], "caution": "Some of these results are doubtful; see the notes after them.", "values": {"host_band_gap_eV": 1.22, "stable_charges": [2, 0], "further_charges_may_be_stable": true, "transition_levels": [{"charges": "+2/0", "above_valence_band_eV": 0.73, "below_conduction_band_eV": 0.49}]}, "structure": {"cell": {"a": 4.225, "b": 14.522, "c": 10.556}, "sites": [["Ba", "4c", 0, 0.2656, 0.25], ["Cu", "4c", 0, 0.5277, 0.25], ["Sc", "4a", 0, 0, 0], ["Te", "8f", 0, 0.3652, 0.5535], ["Se", "4c", 0, 0.9393, 0.25]], "relaxed_in": "r²SCAN+rVV10", "starting_structure": "a calculated one from the Open Quantum Materials Database"}, "ground_state": {"method": "r²SCAN+rVV10", "program": "our DFT code", "energy_above_hull_meV_per_atom": 4, "magnetic_order": "none"}, "notes_on_the_results": {"notes": ["VASP then ran DD-RSH-CAM on three of the defect's structures and on the perfect cell, with the atoms held. Those are the states that were stable in r²SCAN or might become so, and the hybrid hasn't tested any other charge. The valence-band top is the perfect cell's highest level, moved by DD-RSH-CAM's own step from its k-point to the true top, and the gap of 1.2 eV is DD-RSH-CAM's by our DFT code. These values leave out spin–orbit coupling, which narrows the ground state's gap by 0.14 eV. The step from the perfect cell's highest filled level to the valence-band top is 0.37 eV, by two DD-RSH-CAM runs in our DFT code on r²SCAN+rVV10's structures: the perfect supercell at its one k-point, and the crystal's own cell on a k-mesh. Having only one k-point shifts that level, usually downwards through the exact exchange, and counting the step from it cancels that error. DD-RSH-CAM's share of exact exchange falls from 100% at short range to 11% at long range, which is the inverse of the crystal's electronic permittivity, and is half way between at 0.4 Å. In our tests DD-RSH-CAM gives Cu₂O its measured gap, but makes those of CuCl, CuBr and CuI 0.5 to 0.8 eV too wide.", "As the Fermi level rises through the gap, the defect's charge goes from +2 to 0. (+2/0) lies 0.73 eV above the valence-band top and 0.49 eV below the conduction-band bottom. It takes more than one electron at once (negative U), and there the charge +1 lies 0.36 eV higher. No negative state was found to be stable in the gap.", "Counting from the valence-band top, the study from r²SCAN+rVV10's energies, in HSE06's gap of 1.0 eV, has (+2/0) at 0.51 eV. That puts (+2/0) 0.51 eV below HSE06's conduction-band bottom.", "At a charge of +2, its 2 nearest Cu (at first 2.47 Å away) move about 0.6 Å outwards, and its 2 nearest Sc (at first 2.78 Å away) move about 0.4 Å outwards. At a charge of 0, one Cu atom nearby moves 1.0 Å towards the site, and then has 1 Cu at 2.36 Å, 2 Te at 2.67 Å and 2 Sc at 3.00 Å, while one other Cu atom moves 0.9 Å towards the site.", "No run was made at a negative charge, since the search stops where PBEsol shows no level of the defect's own for more electrons, so such a state isn't ruled out."]}, "run_times": {"this_property": ["Our DFT code, r²SCAN DFPT permittivity and Born charges with their ground state (12 atoms, 96 k-points, 324-point k-mesh for the density and further k-points of its own for the field's response): 2.6 min on 16 vCPUs (AMD EPYC).", "Our DFT code, RPA@r²SCAN dielectric matrix at one q-point with its ground state (12 atoms, 3 k-points, 1,351 empty bands, 150 eV screening cutoff): 31 s on 16 vCPUs (AMD EPYC).", "Our DFT code, DD-RSH-CAM single point (12 atoms, 81 k-points): 2.6 min on 16 vCPUs (AMD EPYC).", "Our DFT code, DD-RSH-CAM's screened stand-in single point with band energies (12 atoms, 81 k-points, bands at 1 k-point): 3.5 min on 16 vCPUs (AMD EPYC).", "Our DFT code, r²SCAN single point, 2 runs (12 atoms): 16 s (48 k-points) and 30 s (144 k-points) on 4 vCPUs (AMD EPYC).", "Our DFT code, r²SCAN single point with band energies (12 atoms, 96 k-points, bands at 99 k-points): 16 s on 16 vCPUs (AMD EPYC).", "Our DFT code, r²SCAN single point with band energies (12 atoms, 96 k-points, bands at 8 k-points): 22 s on 4 vCPUs (AMD EPYC).", "Our DFT code, HSE06 single point with band energies (12 atoms, 81 k-points, bands at 1 k-point): 3.4 min on 16 vCPUs (AMD EPYC).", "Our DFT code, HSE06 single point (12 atoms, 81 k-points): 3.7 min on 16 vCPUs (AMD EPYC).", "Our DFT code, r²SCAN single point with band energies (12 atoms, 81 k-points, bands at 4 k-points): 14 s on 4 vCPUs (Intel Xeon).", "Our DFT code, r²SCAN DFPT Γ-point phonons, permittivity and Born charges with their ground state (12 atoms, 96 k-points, 324-point k-mesh for the density and further k-points of its own for the field's response): 3.1 min on 16 vCPUs (AMD EPYC).", "pydefect, finite-size charge corrections, 8 runs: 2 to 3 s each on 4 vCPUs (AMD EPYC), summing to 23 s.", "Our DFT code, DD-RSH-CAM single point of the perfect supercell for the step to the valence-band top (48 atoms, 1 k-point): 88 s on 16 vCPUs (Intel Xeon).", "Our DFT code, DD-RSH-CAM single point with band edges for the step to the valence-band top (12 atoms, 72 k-points): 1.9 min on 16 vCPUs (Intel Xeon).", "Its runs, timed or not, include those on the perfect crystal, and the semilocal search for the defect's structures."]}}